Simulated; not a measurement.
{"material": "amorphous Si₈₂Y₁₂Al₆ oxynitride with 56% N", "family": "silicate glasses and oxynitrides", "design": {"base": "Si", "second": "Al", "second_percent": 6, "third": "Y", "third_percent": 12, "fourth": null, "fourth_percent": 0, "nitrogen": 56}, "nominal_atomic_percent": {"Al": 2.41, "N": 33.53, "O": 26.34, "Si": 32.9, "Y": 4.82}, "method": "The learned potential PET-MAD-S 1.6 cooled 6 melts of about 99 atoms (starting temperature 3600 to 4200 K) at 80 to 93 K/ps, with its pressure corrected to DFT's, to 45% of their starting temperature, and then to 300 K in a few ps. r²SCAN+rVV10 then relaxed each glass's atoms and volume at 0 K. Springs kept the hot anions from pairing. So fast a quench leaves more disorder than a real glass has, and the composition may really crystallise or unmix. VASP then calculated the cells in r²SCAN+rVV10 at one k-point, without spin. A cell counts as relaxed if no force is over 0.15 eV/Å. A learned potential proposes how the ions follow a strain or a field, and directions in which it slides are pinned. That can leave one cell's modulus a fifth too high. The moduli are Voigt's averages, an upper bound. Neighbours are counted within 1.32 times the cation's usual distance to its three nearest anions, and their means are over the cations. The mean bond length averages each kind of bond's median. The formation energy is from the elements' crystals and molecules, whose runs had their own cutoff and k-meshes, with no correction. The electrons' responses are plain r²SCAN's. The spectrum is of independent electrons on a finer mesh, with the empty bands raised by HSE06's shift. Tauc's line is fitted where α is 30,000 to 200,000 per cm, and no gap is given where it ends well below the cells' lowest transitions. The index is at 633 nm, from ε∞ in a finite field, with that spectrum's dispersion.", "check_against_measurements": {"summary": "Against measurements on dense films and bulk glasses of oxides and oxynitrides, this method's mean error, and its root-mean-square error in a change, were: density 1% low and 5% (45 cases); Young's modulus 18% low and 21% (29 cases); index 1% high and 3% (34 cases); dielectric constant κ 3% low and 37% (76 cases); Tauc gap 13% low and 23% (31 cases, and 1 with no value). Over amorphous materials of all sorts, they were 1% high and 2% for 50 bond lengths, and 1% high and 13% for 53 coordination numbers. No formation energy or thermal conductivity was compared.", "properties": {"density": {"bar": "met", "least_change_taken_as_resolved": "12%"}, "Young's modulus": {"bar": "missed, with an error in a change of 21% (23% among films), against a bar of 11% and 64% for predicting no change", "least_change_taken_as_resolved": "26%"}, "refractive index": {"bar": "missed, with an error in a change of 4.1% among films, against a bar of 3.5% and 19% for predicting no change", "least_change_taken_as_resolved": "7%"}, "dielectric constant κ": {"bar": "missed, with an error in a change of 37% (45% among films), against a bar of 15% and 90% for predicting no change", "least_change_taken_as_resolved": "45%"}, "Tauc gap": {"bar": "missed, with an error in a change of 23%, against a bar of 9% and 39% for predicting no change", "least_change_taken_as_resolved": "26%"}, "mean bond length": {"bar": "missed, with an error in a change of 2.7% among films, against a bar of 2% and 22% for predicting no change", "least_change_taken_as_resolved": "4%"}, "mean coordination number": {"bar": "missed, with an error in a change of 13% (15% among films), against a bar of 10% and 69% for predicting no change", "least_change_taken_as_resolved": "17%"}}}, "density_g_per_cm3": {"mean": 3.228, "standard_error": 0.041, "cells": 6}, "youngs_modulus_gpa": {"mean": 165.133, "standard_error": 7.686, "cells": 6}, "refractive_index": {"mean": 1.897, "standard_error": 0.006, "cells": 4}, "static_dielectric_constant": {"mean": 9.115, "standard_error": 0.349, "cells": 4}, "tauc_gap_ev": {"mean": 4.638, "standard_error": 0.214, "cells": 4}, "mean_coordination": {"mean": 4.269, "standard_error": 0.033, "cells": 6}, "mean_bond_length_angstrom": {"mean": 1.824, "standard_error": 0.005, "cells": 6}, "formation_energy_ev_per_atom": {"mean": -1.95, "standard_error": 0.016, "cells": 6}, "reuss_lower_bound_on_youngs_modulus_gpa": 152.135, "neighbours": {"Al": {"N": {"number": 2.357, "median_distance_angstrom": 1.882}, "O": {"number": 1.857, "median_distance_angstrom": 1.794}}, "N": {"Al": {"number": 0.166, "median_distance_angstrom": 1.882}, "Si": {"number": 2.598, "median_distance_angstrom": 1.737}, "Y": {"number": 0.392, "median_distance_angstrom": 2.375}}, "O": {"Al": {"number": 0.167, "median_distance_angstrom": 1.794}, "Si": {"number": 1.724, "median_distance_angstrom": 1.645}, "Y": {"number": 0.596, "median_distance_angstrom": 2.356}}, "Si": {"N": {"number": 2.651, "median_distance_angstrom": 1.737}, "O": {"number": 1.379, "median_distance_angstrom": 1.645}}, "Y": {"N": {"number": 2.69, "median_distance_angstrom": 2.375}, "O": {"number": 3.207, "median_distance_angstrom": 2.356}}}, "spectrum": {"note": "Near and below the gap it includes the defect states that so fast a quench leaves.", "photon_energy_ev": [3.6, 4.1, 4.6, 5.1, 5.6, 6.1, 6.6, 7.1, 7.6], "epsilon_2": [0.0, 0.0, 0.034, 0.146, 0.312, 0.673, 1.052, 1.586, 2.131]}, "notes_on_the_results": {"remarks": ["HSE06's highest filled and lowest empty levels at Γ, which may be a defect's, lie 5.05, 4.47, 4.19, 4.33 eV apart in the cells. It puts the six levels on each side of the gap 0.95 eV further apart, on average, than r²SCAN does.", "Tauc's line is fitted to the cells' mean r²SCAN spectrum of independent electrons, raised by that much, where α is 30,000 to 200,000 cm⁻¹. α first reaches 10,000 cm⁻¹ at 4.95 eV and 100,000 cm⁻¹ at 6.15 eV.", "The cells' own indices are 1.881, 1.910, 1.904, 1.893, and those cells' mean density is 3.267 g/cm³."]}, "run_times": ["melt and quench on the learned potential PET-MAD-S 1.6 (with VASP's single points, to correct its pressure), 6 runs (97 to 102 atoms): 5,189 to 6,749 s each on 4 vCPUs (AMD EPYC, Intel Xeon).", "r²SCAN+rVV10 relaxation in VASP, 6 runs (97 to 102 atoms): 162 to 1,116 s each on 16 vCPUs (AMD EPYC, Intel Xeon).", "r²SCAN response to a field in VASP, 4 runs (97 to 102 atoms): 624 to 1,045 s each on 16 vCPUs (AMD EPYC, Intel Xeon).", "r²SCAN+rVV10 force constants in VASP, 4 runs (97 to 102 atoms): 318 to 541 s each on 16 vCPUs (AMD EPYC, Intel Xeon).", "r²SCAN+rVV10 elastic constants in VASP, 6 runs (97 to 102 atoms): 476 to 711 s each on 16 vCPUs (AMD EPYC, Intel Xeon).", "HSE06 levels in VASP, 4 runs (97 to 102 atoms): 107 to 220 s each on 16 vCPUs (AMD EPYC, Intel Xeon).", "r²SCAN optical spectrum in VASP, 4 runs (97 to 102 atoms): 606 to 818 s each on 16 vCPUs (AMD EPYC)."]}